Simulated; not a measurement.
{"formula": "Tl2Hg3Te4", "space_group": "C2/c", "property": "relaxed structure and ground state", "method": {"name": "LAK", "program": "VASP 6.6.1", "in_general": "The crystal is relaxed with density functional theory in VASP, a plane-wave PAW code, using LAK, a meta-GGA functional, with spin. DFT starts from a learned potential's guess (PET-MAD or PET-OMat) where that lies near the starting structure, and from the starting structure too where the guess goes far. A few collinear magnetic orders are tried wherever a moment survives, and the relaxation keeps the starting symmetry unless such an order lowers it. All this is at 0 K, for perfectly ordered crystals, without zero-point energy, spin–orbit coupling, a Hubbard U or long-range dispersion forces. VASP gives the energies, forces and stresses, and our own optimiser moves the atoms and the cell, with the stress corrected for the finite cutoff.", "caveats": ["Spin–orbit coupling, which is left out, may narrow this gap. In our tests on 202 insulators with thallium, pooled over methods from PBE and r²SCAN to hybrids and G₀W₀, it took 0.15 eV off the gap in the median, and up to 1.0."]}, "structure": {"cell": {"a": 13.658, "b": 7.509, "c": 15.221, "beta": 117.09}, "sites": [["Tl", "8f", 0.176, 0.0898, 0.0575], ["Hg", "4e", 0, 0.1372, 0.25], ["Hg", "8f", 0.0494, 0.3787, 0.6519], ["Te", "8f", 0.0971, 0.3541, 0.4287], ["Te", "8f", 0.1757, 0.101, 0.7549]], "relaxed_in": "LAK", "starting_structure": "a measured one from the Crystallography Open Database", "before_relaxation": {"space_group": "C2/c", "cell": {"a": 12.648, "b": 7.357, "c": 13.701, "beta": 117.48}, "sites": [["Tl", "8f", 0.1516, 0.0912, 0.0383], ["Hg", "4e", 0, 0.1381, 0.25], ["Hg", "8f", 0.0692, 0.3858, 0.6519], ["Te", "8f", 0.1053, 0.3702, 0.4337], ["Te", "8f", 0.185, 0.0987, 0.7702]]}}, "values": {"volume_Å3_per_atom": 38.6, "density_g_per_cm3": 7.27, "formation_energy_eV_per_atom": -0.183, "band_gap_eV": 1.4, "least_direct_gap_eV": 1.4, "magnetic_order": "none"}, "measured": ["Measured at an unlisted temperature: a = 12.648 Å, b = 7.357 Å, c = 13.701 Å and β = 117.48° (Johnsen et al., Chemistry of Materials, 2011; COD 4000819). The relaxed volume is 22.9% larger. In the measured cell, the relaxed fractional coordinates put every atom within 0.30 Å of its measured place."], "notes_on_the_results": {"notes": ["Relaxed Tl₂Hg₃Te₄: space group C2/c, 18 atoms in the primitive cell, 38.60 Å³ per atom, 7.27 g/cm³", "Neighbours: Tl has 4 Te at 3.33 to 3.77 Å [TlTe₄, all to one side, with angles of 68 to 158°; 1 more Te at 4.31 Å]. Hg1 has 4 Te (2 at 2.92 and 2 at 2.97 Å) [HgTe₄ tetrahedron, angles 106 to 112°]. Hg2 has 2 Te at 2.70 Å (169° apart) [2 more Te at 3.74 to 3.75 Å]. Te1 has 2 Hg at 2.70 and 2.92 Å (94° apart) and 2 Tl at 3.49 and 3.77 Å. Te2 has 2 Hg at 2.70 and 2.97 Å (99° apart) and 2 Tl at 3.33 and 3.52 Å. The shortest Hg–Hg distance is 3.79 Å and Tl–Hg 3.92 Å.", "DFT ends in this structure both from the starting structure and from a learned potential's guess.", "Formation energy: −0.183 eV per atom, from hcp Tl (space group P6_3/mmc), fcc Hg (space group Fm-3m, not its usual form) and trigonal Te (space group P3_121).", "Magnetism: no moments survive from a start with parallel spins.", "Band gap (LAK): 1.40 eV, direct, at Γ. Spin–orbit coupling, which is left out, may narrow this gap. In our tests on 202 insulators with thallium, pooled over methods from PBE and r²SCAN to hybrids and G₀W₀, it took 0.15 eV off the gap in the median, and up to 1.0."]}, "run_times": {"this_calculation": ["VASP, LAK single point, 2 runs (18 atoms, 15 k-points, spin-polarised, light settings): 4.1 to 5.8 min each on 16 vCPUs (AMD EPYC).", "The learned potential PET-OMat, finite-difference Hessian to precondition DFT's relaxation, 5 runs (18 atoms): 10 to 14 s each on 4 vCPUs (AMD EPYC), summing to 62 s.", "VASP, LAK relaxation, 5 runs (18 atoms): from 8.8 min (9 k-points, 4 steps) to 50 min (15 k-points, 10 steps) on 16 vCPUs (AMD EPYC), summing to 2.5 h.", "VASP, LAK single point with band energies (18 atoms, 15 k-points, bands at 64 k-points): 25 min on 16 vCPUs (AMD EPYC).", "Together these used 49 vCPU-hours."]}}